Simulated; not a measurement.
{"formula": "LaFeGe3", "space_group": "I4mm", "property": "magnetocrystalline anisotropy and orbital moments", "method": {"name": "r²SCAN with spin–orbit coupling, in the projected form, by second variation, summed by tetrahedra", "program": "dft", "known_error": "On 20 ferromagnetic metals in our tests, given their measured structures and orders, it had the measured easy direction for 16 and the anisotropy constant within a factor of two for 10, but another order can reverse its sign. r²SCAN has no unique form for spins that can tilt. On 60 random magnets with small cells, in the DFT code but with smearing, older PAW data and coarser k-meshes, the spin–orbit part in its multicollinear form, which we trust less, differed from the projected form's by a median of 21%, and had the other sign for 6. In the projected form, second variation came within 10% of self-consistent runs for 56 of the 58 of those that had both."}, "notes": ["The anisotropy is for 0 K, and includes the dipolar energy. We haven't tested the orbital moments against measurements.", "An element's sites are numbered as they come in the structure.", "The remaining notes are on the crystal's structure and ground state.", "r²SCAN puts the magnetic metals Cr, Fe and Co too low in energy beside many of their compounds, so one that has been made can seem unstable, most of all where that element is among its competing phases.", "r²SCAN can give a metal moments that are too large, or that the real one lacks, and can choose the wrong order."], "structure": {"cell": {"a": 4.404, "c": 9.914}, "sites": [["La", "2a", 0, 0, 0], ["Fe", "2a", 0, 0, 0.33], ["Ge", "2a", 0, 0, 0.5633], ["Ge", "4b", 0, 0.5, 0.2404]], "relaxed_in": "r²SCAN", "starting_structure": "a measured one from the Crystallography Open Database"}, "values": {"anisotropy_constant_MJ_per_m3": -0.13, "anisotropy_energy_meV_per_magnetic_atom": -0.078, "easy_plane_at_right_angles_to": "c", "direction_is_clear_of_the_k_point_error": true, "spin_magnetisation_T": 0.14, "orbital_moments_μB": {"spins along c": {"La": -0.011, "Fe": 0.036, "Ge1": 0.003}, "spins along a": {"La": -0.012, "Fe": 0.071, "Ge1": -0.002}}}, "ground_state": {"method": "r²SCAN", "program": "dft", "energy_above_hull_meV_per_atom": 32, "magnetic_order": "ferromagnetic"}, "notes_on_the_results": {"notes": ["Spin–orbit coupling is added to the collinear state by second variation. In r²SCAN the spin moments within atomic spheres are La −0.10, Fe 1.70, Ge1 −0.07, Ge2 −0.05 μB.", "The spins lie in the plane at right angles to c. Along c they cost 0.078 meV per magnetic atom more, so K = −0.131 MJ/m³, to within about 0.023 from the k-points and how they are summed.", "In meV per magnetic atom, the energy along a less that along c is made of −0.094 from spin–orbit coupling in second variation with smearing, +0.020 from removing the smearing and −0.004 from the dipolar fields between the atoms (without a sample's shape). Half the change in each element's spin–orbit energy is La +0.000, Fe −0.185, Ge +0.087. That splits what two elements cause together equally between them, and would add up to the first part if second order were exact.", "Orbital moments are means over a site's atoms, projected on orthogonalised (Löwdin) atomic orbitals, in second variation, and positive where parallel to the atom's spin.", "The anisotropy field 2|K|/M would be 2.36 T, but no field, magnetic hardness or energy product is given as a value where μ₀M is under 0.2 T.", "The dipolar part is summed over the spin density of the run without spin–orbit coupling. It leaves out each atom's field on itself, taking an atom to be all the points that lie nearest to it.", "In its projected form, r²SCAN sees the spin density only along the direction that is being tested, so a tilt of the spins away from that direction has no exchange field.", "The finest k-mesh has 11,664 points. The directions' energies are summed on it by tetrahedra, which have no smearing but converge more slowly with the k-mesh. The density, the spin and orbital moments and the elements' shares have a Gaussian smearing of 0.1 eV. The PAW data and the cutoff, of 561 eV, are the defaults of the DFT code."]}, "run_times": {"this_property": ["r²SCAN single point (5 atoms, 432 k-points, spin-polarised): 30 s on 4 vCPUs (Intel Xeon).", "NumPy and SciPy, dipolar sum over the spin density: 4 s on 4 vCPUs (Intel Xeon).", "r²SCAN single point with force-theorem magnetic anisotropy, continued from the converged state, 2 runs (5 atoms, 432 k-points, spin-polarised): 3.9 min (3,456-point k-mesh for the non-self-consistent bands) and 7.6 min (11,664-point k-mesh for the non-self-consistent bands) on 4 vCPUs (Intel Xeon).", "Together these used 48 vCPU-minutes."]}}